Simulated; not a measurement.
{"formula": "NaCaAlF6", "space_group": "P321", "property": "large polarons", "method": {"name": "r²SCAN, by Fröhlich's model and Feynman's solution of it, from the band masses, the Born charges and the vibrations at Γ", "program": "dft", "known_error": "In our tests on six simple semiconductors and halides, the electrons' coupling lay within 20% of the value that follows from measurements in five (listed by Devreese, arXiv:cond-mat/0004497) and was half of it in CuCl (whose measured phonon we took from memory), and holes, edges of d or f bands and compounds of Pb, Bi or Po weren't tested."}, "notes": ["Masses are in electron masses, at the polar phonons' energy from each band edge, and α is the Fröhlich coupling. The model leaves out short-range forces, which can trap a carrier whatever its α.", "Here k is in the reciprocal vectors of the cell that is given.", "The remaining notes are on the crystal's structure and ground state.", "The gap of a halide in r²SCAN is typically 25 to 35% too narrow, by our tests."], "caution": "Some of these results are doubtful; see the notes after them.", "structure": {"cell": {"a": 8.913, "c": 5.055}, "sites": [["Na", "3e", 0.2877, 0, 0], ["Ca", "3f", 0.6284, 0, 0.5], ["Al", "1b", 0, 0, 0.5], ["Al", "2d", "1/3", "2/3", -0.0004], ["F", "6g", 0.0852, 0.8913, 0.2992], ["F", "6g", 0.1428, 0.5542, 0.2076], ["F", "6g", 0.2248, 0.7492, 0.7919]], "relaxed_in": "r²SCAN", "starting_structure": "a measured one from the Crystallography Open Database"}, "values": {"electron_frohlich_coupling": 4.63, "electron_polaron_binding_meV": 248, "electron_polaron_mass_m_e": 1.9, "hole_frohlich_coupling": 41.4, "hole_polaron_binding_meV": null, "hole_polaron_mass_m_e": null, "mean_longitudinal_polar_phonon_meV": 50}, "ground_state": {"method": "r²SCAN", "program": "dft", "energy_above_hull_meV_per_atom": 0, "magnetic_order": "none"}, "notes_on_the_results": {"notes": ["ε∞ is 1.91 and ε₀ is 5.84, and 1/ε∞ − 1/ε₀, as a mean over directions, is 0.351. The longitudinal polar modes that screen most lie between 15 and 84 meV. One mean stands for them only roughly.", "Electrons, at Γ: the conductivity mass is 0.58, and α uses ⟨√m⟩² = 0.58. Summed over the polar modes, α is 4.63, and with a mean phonon of 50 meV the length √(ħ/2mω) is 11.5 Å. The polaron is bound by 248 meV, and its mass is 1.9.", "Holes, at a point near k = (0.4, 0.13, 0.21): the conductivity mass is 30, and α uses ⟨√m⟩² = 48. Summed over the polar modes, α is 41.36, and with a mean phonon of 51 meV the length √(ħ/2mω) is 1.3 Å. The polaron is bound by 9340 meV, and its mass is 4900000. With the band's anisotropy, the coupling is taken to add to the polaron's mass as α = 53.41 would in a round band. By direction and band, the masses run from about 19 to 270 or more, so one mass stands for them only roughly. The polaron's binding and mass count as no value, since so strongly coupled a carrier may well trap itself and hop, which a large polaron's model doesn't describe."]}, "run_times": {"this_property": ["r²SCAN DFPT Γ-point phonons, permittivity and Born charges with their ground state (27 atoms, 36 k-points, further k-points of its own for the field's response): 2.9 min on 4 vCPUs (Intel Xeon 6975P-C).", "r²SCAN single point with band energies, 2 runs (27 atoms, 36 k-points): 22 s (bands at 56 k-points) and 2.6 min (bands at 393 k-points) on 16 vCPUs (Intel Xeon).", "r²SCAN single point with band energies (27 atoms, 36 k-points, bands at 1 k-point): 18 s on 4 vCPUs (Intel Xeon).", "Together these used 60 vCPU-minutes."]}}